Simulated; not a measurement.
{"formula": "LaAlO3", "space_group": "R-3c", "property": "a dopant's or impurity's charge states, levels and formation energy", "of": {"defect": "F on O's site"}, "series": ["Guests on O's site in LaAlO3 (R-3c)", "F on O's site in different crystals"], "results": {"r²SCAN": {"method": {"name": "r²SCAN supercell at one k-point, searched from several starting structures in PBEsol, corrected for its size, and set against HSE06's band edges", "program": "VASP 6.6.1 for the supercells and the alignment of the band edges, and our DFT code for the host's permittivities, gap in HSE06 and competing phases, with our own scripts for the search, the relaxations and the size correction", "known_error": "As it's run here, 16 levels of single donors were 0.12 eV from measured ones on average, or 39% of their mean depth. It gave no value for 4 more, which may be the harder ones. The tests of the method as it's run here weren't blind: the calculation, and our rules for which values count, were refined after results on those cases had been seen, though nothing was fitted to them. With earlier builds and no larger supercell, a blind test missed our pass mark on 20 donors, whose depths were 0.15 eV from measured ones on average (75% of the mean depth). Formation energies were checked only for 8 interstitial 3d metals in Si, and were 0.43 eV (16%) from measured ones on average, and mostly too low.", "formation_energies": "They are VASP's, all lowered by 0.08 eV, which is our DFT code's difference from it on single points at a charge of +1, each with its own elements. That is because VASP's PAW files here are lighter."}, "values": {"host_band_gap_in_HSE06_eV": 5.32, "stable_charges": [1, 0], "further_charges_may_be_stable": true, "transition_levels": [{"charges": "+1/0", "above_valence_band_eV": null, "below_conduction_band_eV": null}], "formation_energy_with_fermi_level_at_valence_band_top_eV": {"+1": -3.49, "0": null}, "formation_energy_with_fermi_level_in_mid_gap_eV": -0.83, "growth_for_these_energies": {"favours_the_defect": "most", "chemical_potentials_from_elements_at_0_K_eV": {"F": -5.47, "O": -5.45}, "in_equilibrium_with": ["solid LaAl₃ from the Materials Project", "solid Al₂O₃ from the Materials Project", "solid LaF₃ from the Materials Project"]}, "unpaired_electrons": {"+1": 0, "0": 1}}, "bader_charges": {"method": "Bader's partition of r²SCAN's density in our DFT code, on VASP's structures and spins, in units of e. They are usually much smaller than formal charges.", "by_the_cell's_charge": {"+1": {"guest": -0.91, "atom_that_it_replaces": -1.58, "nearest_neighbours": [{"element": "La", "count": 4, "mean_charge": 2.16, "in_the_perfect_crystal": 2.15}, {"element": "Al", "count": 2, "mean_charge": 2.6, "in_the_perfect_crystal": 2.6}]}}}, "second_code": {"method": "Our DFT code repeated the stable states in r²SCAN as single points on VASP's structures and spins, with its own PAW files and its own energies of the elements. It then searched each for a lower electronic state, with the spin free and the atoms held. The structures, the band edges, any change in a larger supercell and any hydrogen-like estimate are taken from the first calculation, so those aren't checked. For a localised carrier only the closed shell at its structure was repeated, since its energy is taken from that.", "formation_energy_from_the_elements_in_mid_gap": {"VASP_eV": -0.77, "dft_eV": -0.86, "difference_as_percent": -10.9}, "search_by_charge": {"+1": "It found no state more than 0.05 eV lower."}}}, "HSE06": {"method": {"name": "HSE06 supercell at one k-point, with the atoms relaxed from where r²SCAN left them after a search in PBEsol, and corrected for its size", "program": "Our DFT code, after the semilocal runs in VASP 6.6.1, with our own scripts for the search, the relaxations and the size correction", "known_error": "As it's run here, 19 levels of single donors were 0.10 eV from measured ones on average, or 32% of their mean depth. It gave no value for 1 more, which may be the harder ones. The tests of the method as it's run here weren't blind: the calculation, and our rules for which values count, were refined after results on those cases had been seen, though nothing was fitted to them. With an earlier build of VASP, no larger supercell and the atoms held, a blind test missed our pass mark on 20 donors, whose depths were 0.13 eV from measured ones on average (59% of the mean depth)."}, "values": {"host_band_gap_eV": 5.48, "stable_charges": null, "transition_levels": [{"charges": "+1/0", "above_valence_band_eV": null, "below_conduction_band_eV": null}]}}, "DD-RSH-CAM": {"method": {"name": "DD-RSH-CAM supercell at one k-point, with the atoms relaxed from where r²SCAN left them after a search in PBEsol, and corrected for its size", "program": "Our DFT code, after the semilocal runs in VASP 6.6.1, with our own scripts for the search, the relaxations and the size correction", "known_error": "As it's run here, 20 levels of single donors were 0.15 eV from measured ones on average, or 50% of their mean depth, and mostly too deep. The tests of the method as it's run here weren't blind: the calculation, and our rules for which values count, were refined after results on those cases had been seen, though nothing was fitted to them. With an earlier build of VASP, no larger supercell and the atoms held, a blind test missed our pass mark on 17 donors, whose depths were 0.19 eV from measured ones on average (79% of the mean depth)."}, "values": {"host_band_gap_eV": 6.42, "stable_charges": null, "transition_levels": [{"charges": "+1/0", "above_valence_band_eV": null, "below_conduction_band_eV": null}]}}}, "agreement": "This defect has settled charges or levels only in r²SCAN, so no other functional confirms them.", "formation_energy_from_the_elements_in_mid_gap": {"about": "The guest comes from its element at 0 K, and any atom that it replaces returns to its own, so no compound limits their chemical potentials. The Fermi level is in the middle of HSE06's gap, and each method has its own lowest charge there. The elements have r²SCAN's structures and magnetic orders in each method, but for weak moments and moves worth under 0.05 eV, and any change that r²SCAN found in a larger supercell is added in each. Unless it's noted otherwise, the r²SCAN and rev-vdW-DF2 values are VASP's, shifted by our DFT code's difference from it on single points in r²SCAN. The HSE06 value comes from the same code and supercells as its levels, with no dispersion forces. The rev-vdW-DF2 value comes from single points in VASP on r²SCAN's structures and spins, at each charge within 0.5 eV of the lowest in r²SCAN. HSE06's and rev-vdW-DF2's formation energies haven't been checked against measurements.", "r²SCAN": {"program": "VASP, shifted towards our DFT code", "charge": 1, "energy_eV": -0.86}, "HSE06": {"program": "our DFT code", "charge": 1, "energy_eV": -0.79, "by_charge_with_fermi_level_at_valence_band_top_eV": {"+1": -3.53}}, "rev-vdW-DF2": {"program": "VASP, shifted towards our DFT code", "charge": 1, "energy_eV": -0.58}, "agreement": {"on_the_sign": "they agree", "spread_eV": 0.28, "spread_as_percent_of_the_mean_size": 38}}, "explaining_quantities": {"about": "These are for the first supercell, and the charges that came out stable, except those whose energy is only an estimate. Each functional relaxes from the last one's structure, and stops once it's predicted to gain under 8 meV more (16 in r²SCAN, after its first step), so distances may be a few hundredths of an Å off its own minimum, or still the last one's. One k-point can split bonds that should be equal, by as much as 6% for a soft centre in a narrow gap, and so a splitting of that size doesn't show a real distortion. A guest's move off its site may be false too. Orbitals are Kohn–Sham ones at the supercell's one k-point, which misses the band edges, and count from that functional's own valence-band top with no correction for the cell's charge, so they aren't transition levels. The nearest atoms needn't all be bonded.", "host_band_edges_on_r²SCAN's_structure_with_the_mean_potentials_aligned": {"r²SCAN": {"valence_band_top_eV": 0.0, "conduction_band_bottom_eV": 4.39}, "HSE06": {"valence_band_top_eV": -0.78, "conduction_band_bottom_eV": 4.54}}, "host_static_permittivity_in_r²SCAN_principal_values": [26.1, 26.1, 29.2], "r²SCAN": {"moments_and_shares": "within VASP's atomic spheres", "nearest_atoms_of_the_replaced_atom_Å": {"Al": [1.9, 1.9]}, "by_charge": {"+1": {"nearest_atoms_Å": {"Al": [2.01, 2.02]}, "guest_off_its_site_Å": 0.01, "largest_move_of_a_host_atom_Å": 0.11, "the_cell's_moment_μB": 0, "highest_filled_orbital": {"eV": -0.14, "percent_on_the_guest": 0}, "lowest_empty_orbital": {"eV": 4.67, "percent_on_the_guest": 0}}, "0": {"is_settled": false, "nearest_atoms_Å": {"Al": [2.01, 2.03]}, "guest_off_its_site_Å": 0.11, "largest_move_of_a_host_atom_Å": 0.14, "percent_of_the_trapped_carrier_on_the_guest": 0}}}, "HSE06": {"moments_and_shares": "Hirshfeld's and Voronoi's, in our DFT code", "nearest_atoms_of_the_replaced_atom_Å": {"Al": [1.9, 1.91]}, "by_charge": {"+1": {"is_settled": false, "nearest_atoms_Å": {"Al": [2.02, 2.02]}, "guest_off_its_site_Å": 0.01, "largest_move_of_a_host_atom_Å": 0.12, "the_cell's_moment_μB": 0, "highest_filled_orbital": {"eV": -0.14, "percent_on_the_guest": 0}, "lowest_empty_orbital": {"eV": 5.85, "percent_on_the_guest": 1}}}}, "DD-RSH-CAM": {"moments_and_shares": "Hirshfeld's and Voronoi's, in our DFT code", "nearest_atoms_of_the_replaced_atom_Å": {"Al": [1.9, 1.91]}, "by_charge": {"+1": {"is_settled": false, "nearest_atoms_Å": {"Al": [2.02, 2.03]}, "guest_off_its_site_Å": 0.01, "largest_move_of_a_host_atom_Å": 0.12, "the_cell's_moment_μB": 0, "highest_filled_orbital": {"eV": -0.14, "percent_on_the_guest": 0}, "lowest_empty_orbital": {"eV": 6.86, "percent_on_the_guest": 1}}}}}, "structure": {"host": {"relaxed_in": "r²SCAN", "relaxed_by": "our DFT code", "cell": {"a": 5.369, "c": 13.111}, "sites": [["La", "6a", 0, 0, 0.25], ["Al", "6b", 0, 0, 0], ["O", "18e", 0.47, 0, 0.25]], "starting_structure": "a measured one from the Crystallography Open Database"}, "defect_in_r²SCAN": {"supercell_vectors_Å": [[-5.369, 3.1, 8.74], [-5.369, -3.1, -8.74], [0.0, -6.199, 8.74]], "the_16_nearest_atoms_from_the_guest_by_charge_Å": {"+1": [["Al", 0.17, -1.63, -1.16], ["Al", 0.17, 1.65, 1.15], ["La", -2.61, 0.01, -0.01], ["O", 1.4, 0.63, 2.14], ["O", 1.41, -0.61, -2.15], ["O", -1.24, 0.91, 2.15], ["O", -1.25, -0.89, -2.15], ["O", 1.56, 2.15, -0.02], ["O", 1.56, -2.15, 0.0], ["O", -1.08, -2.43, -0.01], ["O", -1.08, 2.43, -0.01], ["La", 0.16, -1.59, 2.23], ["La", 0.16, 1.59, -2.24], ["La", 2.9, 0.01, -0.01], ["O", -2.36, -1.53, 2.16], ["O", -2.36, 1.55, -2.19]], "0, not settled": [["Al", 0.07, -1.63, -1.18], ["Al", 0.07, 1.67, 1.15], ["O", 1.3, 0.64, 2.14], ["O", 1.44, -2.15, 0.0], ["O", 1.31, -0.6, -2.16], ["O", 1.45, 2.16, -0.03], ["La", -2.63, 0.02, -0.02], ["La", 0.02, -1.57, 2.2], ["O", -1.2, -2.44, -0.03], ["La", 0.02, 1.58, -2.22], ["O", -1.2, 2.47, 0.0], ["O", -1.31, 0.95, 2.22], ["O", -1.31, -0.91, -2.25], ["La", 2.78, 0.01, -0.02], ["O", -2.47, -1.56, 2.21], ["O", -2.49, 1.6, -2.26]]}}}, "notes": {"on all the methods": ["Charges from +1 to −1 were calculated, in a supercell of 80 atoms whose images lie 10.7 Å apart. There, at one mean-value k-point, away from Γ, VASP relaxed 14 defect structures with PBEsol, and then, with r²SCAN, the best at each charge that the defect held. A relaxation stops, often at its first step in the second functional, once it is predicted to gain under 4 meV more in the first or 8 meV in the second (16 after its first step), and that gain is counted. One that runs out of steps may have up to 50 meV left. The size correction (after Kumagai and Oba) uses a static permittivity of 26 to 29 by axis. Of the structures in PBEsol, 4 began from random distortions, at a charge of +1. Where PBEsol left other forms near the best there, the lowest few were relaxed in r²SCAN too. That stage found no clearly lower state that is counted.", "With r²SCAN, VASP also ran the states that are stable or nearly so in a larger supercell, of 200 atoms whose images lie 14.2 Å apart, but not every run there finished and came to rest. So they all keep the first cell's energies.", "Much of the conduction-band bottom lies on La, whose 4f levels r²SCAN misplaces, so the defect's levels are less sure than usual. At a charge of −1 the extra electrons spread widely from each of the search's usual starting structures that settled in PBEsol, whose conduction band lies too low. So three distorted starting structures were relaxed again at a k-point where that band lies 0.27 eV higher. None gave a settled structure with those electrons localised in the gap. A DX centre isn't ruled out.", "Only the nearest neighbours are listed, so longer bonds may be left out.", "Every value leaves out spin–orbit coupling, which in r²SCAN hardly changes the host's gap.", "The host was relaxed with its symmetry kept. On a coarser k-mesh that both codes took, VASP's gap with the supercell's PAW files differs from our DFT code's in HSE06 by +0.005 eV (+0.1%), and in DD-RSH-CAM by +0.012 eV (+0.2%).", "DD-RSH-CAM's share of exact exchange comes from the electronic permittivity in r²SCAN, and wasn't made self-consistent. Fitted to the screening in the random-phase approximation on r²SCAN's bands, its inverse range is 1.53 Å⁻¹.", "The search can still miss a lower structure. In 91 settled defects of a random sample, twelve further random starting structures at each charge that they held lowered the least energy at some Fermi level by over 0.1 eV in 11, in r²SCAN's first supercell. The median of those falls was 0.4 eV (17% of the gap), and the largest 1.9 eV. Counting unstable charges too, 27 of 424 states fell by over 0.1 eV. This record's values include no such further random structures.", "To scale any error here, 0.1 eV is 1.9% of this crystal's gap in HSE06. The tests and other runs of ours that the methods' notes cite mostly used earlier builds of the programs."], "on r²SCAN": ["Aligned by the mean electrostatic potential, HSE06's valence-band top lies 0.78 eV below r²SCAN's, and its conduction-band bottom 0.14 eV above r²SCAN's, whose gap is 4.39 eV with the supercell's settings. Unless it is said below, a deep level stays put while those edges move, so its depth changes by that edge's shift.", "It isn't known whether the defect can turn negative.", "At a charge of +1, it has 2 Al at 2.02 Å and 4 La at 2.61 to 2.90 Å, where O had 2 Al at 1.90 Å and 4 La at 2.52 to 2.85 Å. At a charge of 0 the defect has the localised electron. 96% of its orbital is on one La. The La's 11 bonds to O, of 2.49 to 2.88 Å, change by between −0.03 and +0.18 Å, and its bond to F, of 2.61 Å, lengthens by 0.02 Å.", "These further numbers aren't settled. The distortion that traps the electron costs 1.24 eV, so that its light would peak at 3.95 eV.", "At a charge of 0 the electron settles on La, whose empty 4f levels r²SCAN puts too low, so that charge's energy and levels aren't settled.", "These numbers aren't settled, and are only for information. With the Fermi level at the valence-band top, the formation energy came out at 1.70 eV at a charge of 0. A localised carrier's energy is from an orbital of the distorted cell without it, and moves with its band edge from r²SCAN to HSE06. Counted from the valence-band top, the runs put the level (+1/0) at 5.19 eV.", "F₂ and O₂ are taken as no richer than at 1000 K and 1 bar, and all else is at 0 K. With the Fermi level less than 3.49 eV above the valence-band top its energy is below zero, so it would form until it had pushed the Fermi level back.", "HSE06 often makes so wide a gap too narrow, by a few tenths of an eV or, in the widest, by over 2 eV, so levels may lie further from one edge or both than is given, and one just inside the true gap may be missed. The edges' error also passes into the formation energies of charged states, and of those with a shallow or localised carrier.", "The chemical potentials rest on energies at 0 K in r²SCAN, by our DFT code, of the elements, the host and any competing phases, each relaxed within its symmetry and searched for lower magnetic states in small cells. Those phases were picked from lists of known and predicted crystals by earlier calculations and learned potentials' estimates, so one may have been missed. Unmeasured cells that seem to be only the host with a little of the guest weren't counted."], "on HSE06": ["Our DFT code then relaxed the perfect cell and two of the defect's structures in HSE06, on the same lattice. The perfect cell's atoms moved by up to 0.03 Å, which gained 0.03 eV, and the defect's structures were given the same moves beforehand. The valence-band top and the gap of 5.48 eV are HSE06's by our DFT code for the crystal's own cell, whose atoms were relaxed likewise, but on a k-mesh and with its symmetry kept. That widened the gap by 0.16 eV.", "The study in r²SCAN has these doubts. At a charge of 0 the electron settles on La, whose empty 4f levels r²SCAN puts too low, so that charge's energy and levels aren't settled. The hybrid started only from its structures, so a level beside a charge of 0 isn't settled here either.", "At each structure's end our DFT code searched for a lower electronic state, with the net spin free. The atoms were held in that search, so it can miss a state that is lower only once they have moved. For the states that count it found none more than 0.03 eV lower.", "As the Fermi level rises through the gap, the defect's charge seems to go from +1 to 0. (+1/0) is shallow: no deeper state of its electron was found, and a hydrogen-like model with a calculated band mass of 0.75 free-electron masses binds it by roughly 0.014 eV. No negative state was found to be stable in the gap (but no starting structure put a second electron into the first one's distortion).", "Counting from the valence-band top, the study from r²SCAN's energies, in HSE06's gap of 5.32 eV on r²SCAN's structure, has (+1/0) at 5.19 eV. That study's energy at a charge of 0 isn't plain r²SCAN's, whose self-interaction tends to spread a carrier. The trapped electron's energy is taken from its orbital, as calculated in the same structure without that carrier. Not all of that study's levels are settled.", "At a charge of +1, it has 2 Al at 2.02 Å and 4 La at 2.59 to 2.93 Å, where O had 2 Al at 1.91 Å and 4 La at 2.50 to 2.87 Å.", "In HSE06 some of the charge is in a band at a charge of 0, so that state is left out.", "The defect's own relaxation in HSE06 gained 0.01 eV at +1.", "These further numbers aren't settled. A state at a charge of 0 isn't counted, since some of the charge is in a band. If it is counted, then by HSE06's own states, at +1 and 0, (+1/0) lies 0.08 eV below the conduction-band bottom. The energy of so spread an electron depends on the cell. At its one k-point, the perfect crystal's lowest empty level lies 0.41 eV above the conduction-band bottom, and the electron gains up to 0.15 eV by exchange with itself.", "HSE06 often makes so wide a gap too narrow, by a few tenths of an eV or, in the widest, by over 2 eV, so levels may lie further from one edge or both than is given, and one just inside the true gap may be missed."], "on DD-RSH-CAM": ["Our DFT code then relaxed the perfect cell and two of the defect's structures in DD-RSH-CAM, on the same lattice. The perfect cell's atoms moved by up to 0.02 Å, which gained 0.02 eV, and the defect's structures were given the same moves beforehand. The valence-band top and the gap of 6.42 eV are DD-RSH-CAM's by our DFT code for the crystal's own cell, whose atoms were relaxed likewise, but on a k-mesh and with its symmetry kept. That widened the gap by 0.10 eV. DD-RSH-CAM's share of exact exchange falls from 100% at short range to 23% at long range, which is the inverse of the crystal's electronic permittivity, and is half way between at 0.3 Å.", "The study in r²SCAN has these doubts. At a charge of 0 the electron settles on La, whose empty 4f levels r²SCAN puts too low, so that charge's energy and levels aren't settled. The hybrid started only from its structures, so a level beside a charge of 0 isn't settled here either.", "At each structure's end our DFT code searched for a lower electronic state, with the net spin free. The atoms were held in that search, so it can miss a state that is lower only once they have moved. For the states that count it found none more than 0.03 eV lower.", "As the Fermi level rises through the gap, the defect's charge seems to go from +1 to 0. (+1/0) is shallow: no deeper state of its electron was found, and a hydrogen-like model with a calculated band mass of 0.75 free-electron masses binds it by roughly 0.014 eV. No negative state was found to be stable in the gap (but no starting structure put a second electron into the first one's distortion).", "Counting from the valence-band top, the study from r²SCAN's energies, in HSE06's gap of 5.3 eV, has (+1/0) at 5.19 eV. That puts (+1/0) 0.13 eV below HSE06's conduction-band bottom. That study's energy at a charge of 0 isn't plain r²SCAN's, whose self-interaction tends to spread a carrier. The trapped electron's energy is taken from its orbital, as calculated in the same structure without that carrier. Not all of that study's levels are settled.", "At a charge of +1, it has 2 Al at 2.02 Å and 4 La at 2.59 to 2.92 Å, where O had 2 Al at 1.90 Å and 4 La at 2.51 to 2.86 Å.", "In DD-RSH-CAM some of the charge is in a band at a charge of 0, so that state is left out.", "The defect's own relaxation in DD-RSH-CAM gained 0.01 eV at +1.", "These further numbers aren't settled. A state at a charge of 0 isn't counted, since some of the charge is in a band. If it is counted, then by DD-RSH-CAM's own states, at +1 and 0, (+1/0) lies 0.29 eV below the conduction-band bottom. The energy of so spread an electron depends on the cell. At its one k-point, the perfect crystal's lowest empty level lies 0.48 eV above the conduction-band bottom, and the electron gains up to 0.42 eV by exchange with itself.", "In our tests on oxides of Zn, Cd or main-group metals, DD-RSH-CAM's gap was usually wider than the measured one, in nine of them by 0.7 eV on average. So this gap may be too wide, and levels may lie nearer one edge or both than is given."]}, "run_times": ["HSE06 single point, with a search for lower states, in our DFT code (80 atoms): 320 s on 8 vCPUs (AMD EPYC).", "HSE06 relaxation, with a search for lower states, in our DFT code, 3 runs (80 atoms): 493 to 3,347 s each on 8 vCPUs (Intel Xeon).", "HSE06 band edges of the host in our DFT code (10 atoms): 9 s on 16 vCPUs (AMD EPYC).", "HSE06 relaxation of the host's own cell in our DFT code (10 atoms): 35 s on 8 vCPUs (Intel Xeon).", "HSE06 band edges of the host in our DFT code (10 atoms): 36 s on 8 vCPUs (Intel Xeon).", "DD-RSH-CAM single point, with a search for lower states, in our DFT code (80 atoms): 843 s on 8 vCPUs (Intel Xeon).", "DD-RSH-CAM relaxation, with a search for lower states, in our DFT code, 3 runs (80 atoms): 752 to 6,002 s each on 8 vCPUs (Intel Xeon).", "DD-RSH-CAM band edges of the host in our DFT code (10 atoms): 19 s on 16 vCPUs (AMD EPYC).", "DD-RSH-CAM relaxation of the host's own cell in our DFT code (10 atoms): 54 s on 8 vCPUs (Intel Xeon).", "DD-RSH-CAM band edges of the host in our DFT code (10 atoms): 38 s on 8 vCPUs (AMD EPYC).", "HSE06 single point of a reference in our DFT code, 2 runs (2 atoms): 5 to 10 s each on 8 vCPUs (AMD EPYC).", "r²SCAN single point, with a search for lower states, in our DFT code, 3 runs (80 atoms): 51 to 105 s each on 8 vCPUs (AMD EPYC, Intel Xeon).", "r²SCAN single point of a reference in our DFT code, 2 runs (2 atoms): 5 to 12 s each on 8 vCPUs (AMD EPYC)."]}